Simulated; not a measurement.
{"material": "amorphous Cu₇₅Y₂₅", "nominal_atomic_percent": {"Cu": 75.0, "Y": 25.0}, "how_its_cells_were_made": "The learned potential PET-MAD-S 1.6 cooled 6 melts of about 100 atoms (starting temperature 1600 to 1700 K) at 12 to 13 K/ps, with its pressure corrected to DFT's, to 45% of their starting temperature, and then to 300 K in a few ps. VASP, in r²SCAN at one k-point, without spin, then relaxed each glass's atoms and volume at 0 K. So fast a quench leaves more disorder than a real glass has, and the composition may really crystallise or unmix.", "cell": "Number 3 of 6. One cell's values scatter about the glass's.", "atoms_in_the_cell": {"Cu": 75, "Y": 25}, "structure": {"method": "A learned potential's quench, relaxed in r²SCAN by VASP.", "cubic_cell_side_angstrom": 11.758, "positions_angstrom": {"Cu": [[7.37, 10.94, 5.67], [2.81, 3.03, 0.38], [4.89, 4.13, 5.73], [5.77, 4.51, 1.59], [0.72, 3.99, 2.32], [11.0, 5.77, 8.57], [8.86, 7.27, 8.72], [9.29, 2.53, 11.55], [8.85, 3.73, 5.34], [9.43, 6.42, 6.48], [5.54, 8.06, 10.78], [9.11, 1.26, 8.18], [0.45, 7.52, 9.55], [10.19, 4.28, 1.36], [2.93, 7.93, 4.7], [1.74, 10.85, 0.51], [1.92, 8.91, 6.72], [9.21, 0.42, 10.46], [2.7, 2.99, 9.46], [10.22, 9.2, 9.97], [7.03, 1.35, 9.53], [8.17, 7.95, 2.28], [5.85, 8.89, 1.51], [2.58, 1.05, 1.61], [7.82, 8.45, 10.6], [0.85, 3.86, 4.82], [0.36, 6.23, 1.35], [4.18, 6.43, 6.14], [1.3, 1.09, 8.48], [0.55, 3.58, 8.24], [3.61, 9.32, 11.38], [6.8, 4.52, 4.29], [7.35, 0.73, 0.25], [10.78, 11.33, 8.69], [8.02, 5.57, 2.39], [5.72, 2.33, 4.12], [1.54, 1.23, 10.92], [1.75, 6.01, 3.56], [1.35, 1.75, 3.81], [6.77, 6.72, 0.63], [2.08, 7.0, 11.23], [10.81, 8.11, 2.14], [3.87, 4.67, 7.88], [0.19, 8.8, 11.75], [0.46, 8.15, 4.49], [7.92, 8.47, 6.45], [8.79, 1.15, 4.72], [9.33, 0.23, 2.59], [7.97, 4.65, 0.1], [7.1, 6.11, 10.0], [5.15, 2.04, 1.5], [4.27, 7.03, 0.71], [5.21, 2.8, 8.75], [10.63, 2.75, 3.69], [9.68, 11.26, 6.45], [4.46, 9.58, 3.51], [10.8, 4.53, 6.5], [4.95, 0.14, 5.48], [2.66, 5.37, 1.25], [5.17, 0.29, 7.97], [3.91, 0.86, 3.49], [11.16, 0.15, 4.18], [11.11, 1.81, 9.82], [4.85, 10.01, 9.27], [4.05, 10.85, 1.48], [3.02, 11.15, 7.28], [11.36, 11.21, 11.09], [1.91, 5.44, 9.18], [6.51, 2.88, 11.3], [6.17, 10.42, 11.42], [0.53, 11.07, 6.77], [11.63, 10.4, 2.16], [7.94, 6.79, 4.58], [6.43, 8.05, 8.53], [6.83, 8.98, 4.09]], "Y": [[3.59, 7.55, 8.82], [5.01, 9.31, 6.29], [6.48, 11.49, 2.89], [6.76, 5.73, 7.06], [6.91, 2.01, 6.59], [9.81, 6.72, 11.5], [3.44, 3.65, 3.26], [8.99, 3.9, 9.15], [9.01, 10.11, 0.66], [4.58, 4.83, 10.74], [1.6, 10.17, 9.48], [7.97, 2.76, 2.34], [10.85, 8.67, 7.27], [11.16, 1.85, 6.36], [0.51, 4.2, 11.1], [4.33, 0.8, 10.75], [2.18, 8.39, 1.99], [7.74, 10.52, 8.6], [2.02, 10.81, 4.41], [11.53, 1.39, 1.36], [3.07, 2.13, 6.54], [9.59, 9.52, 4.25], [10.52, 5.76, 3.82], [1.43, 6.02, 6.44], [5.27, 6.75, 3.39]]}}, "density": {"method": "The volume that VASP's r²SCAN gave after the learned potential's quench.", "known_error": "Against 31 measured amorphous metals it was 3% high on average, and its root-mean-square error in a change was 9%.", "g_per_cm3": 7.14}, "resistivity": {"method": "Calculated by the Kubo–Greenwood formula, in r²SCAN without spin, by our plane-wave PAW DFT code, at 500 eV on a shifted 3×3×3 mesh. The formula's delta function is broadened to a half-width of 0.1 eV at 1/e of its height. The conductivity is averaged over the axes. The structure is VASP's relaxed one, with no thermal motion, so the temperature enters only by the Fermi function. Spin–orbit coupling, localisation beyond the cell, and a real sample's impurities, voids and surfaces are left out.", "known_error": "It narrowly missed our bar on 93 measured amorphous metals with under 40% of Mn, Fe and Co. It was about 10% low on average, and the root-mean-square error of the logarithm was 26% (32% among films), against 53% for one constant. By a split made afterwards, the 71 that are based on transition metals give 21% against 28%, with 83% of clearly different pairs in the right order, where our bar is 85%. All ten that measure over 300 µΩ cm came out at 0.4 to 0.7 of that. Only one of the 93 held nitrogen, and none was a boride or phosphide of an early transition metal.", "cautions": ["Some of these results are doubtful; see the notes after them."], "at_300_k_microohm_cm": 119.0, "at_other_broadenings_microohm_cm": {"0.05 eV": 146.0, "0.2 eV": 113.0, "0.4 eV": 121.0}, "notes_on_the_results": {"cautions": ["In this cell, the program found no broadening at which the conductivity is level at 300 K.", "Halving or doubling the broadening changes it by over a fifth, so it isn't converged.", "Among the checked alloys that were calculated at 100 to 200 µΩ cm, one constant did as well as this method (22%), so a small difference from another such alloy may not be real."]}}, "density_of_states": {"method": "Our sums over the same levels, in r²SCAN without spin, by our plane-wave PAW DFT code, each broadened by exp(−x²/s²) with s = 0.15 eV, and counting both spins.", "known_error": "It wasn't checked against measurements. A measured Sommerfeld coefficient is larger than the bare one, by the electrons' coupling to vibrations and spins.", "at_the_fermi_level_per_ev_and_atom": 0.49}, "run_times": ["r²SCAN ground state and Kubo–Greenwood sums in our DFT code (100 atoms): 364 s on 16 vCPUs (AMD EPYC)."]}